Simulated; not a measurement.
{"formula": "FePd5Cu4", "space_group": "P4/mmm", "property": "magnetocrystalline anisotropy and orbital moments", "method": {"name": "r²SCAN with spin–orbit coupling, in the projected form, by second variation, summed by tetrahedra", "program": "dft", "known_error": "On 20 ferromagnetic metals in our tests, given their measured structures and orders, it had the measured easy direction for 16 and the anisotropy constant within a factor of two for 10, but another order can reverse its sign. r²SCAN has no unique form for spins that can tilt. On 60 random magnets with small cells, in the DFT code but with smearing, older PAW data and coarser k-meshes, the spin–orbit part in its multicollinear form, which we trust less, differed from the projected form's by a median of 21%, and had the other sign for 6. In the projected form, second variation came within 10% of self-consistent runs for 56 of the 58 of those that had both."}, "notes": ["These values belong to the calculated collinear order, which may well not be the real one, and another order would have others.", "The anisotropy field is 2K/M, the magnetic hardness is √(K/μ₀M²), and the bound on the energy product is for a coercivity as large as that field.", "The anisotropy is for 0 K, and includes the dipolar energy. We haven't tested the orbital moments against measurements.", "An element's sites are numbered as they come in the structure.", "The remaining notes are on the crystal's structure and ground state.", "r²SCAN puts the magnetic metals Cr, Fe and Co too low in energy beside many of their compounds, so one that has been made can seem unstable, most of all where that element is among its competing phases.", "r²SCAN can give a metal moments that are too large, or that the real one lacks, and can choose the wrong order."], "caution": "The crystal's structure or ground state is in some doubt; see the notes after the results.", "structure": {"cell": {"a": 3.02, "c": 14.651}, "sites": [["Fe", "1a", 0, 0, 0], ["Pd", "1d", 0.5, 0.5, 0.5], ["Pd", "2h", 0.5, 0.5, 0.1003], ["Pd", "2h", 0.5, 0.5, 0.3006], ["Cu", "2g", 0, 0, 0.203], ["Cu", "2g", 0, 0, 0.4009]], "relaxed_in": "r²SCAN", "starting_structure": "a calculated one from the Open Quantum Materials Database"}, "values": {"anisotropy_constant_MJ_per_m3": 0.071, "anisotropy_energy_meV_per_magnetic_atom": 0.06, "easy_axis": "c", "direction_is_clear_of_the_k_point_error": true, "anisotropy_field_T": 0.52, "magnetic_hardness_parameter": 0.86, "bound_on_the_energy_product_kJ_per_m3": 24, "spin_magnetisation_T": 0.35, "orbital_moments_μB": {"spins along c": {"Fe": 0.054, "Pd1": 0.001, "Pd2": 0.031, "Pd3": 0.001}, "spins along a": {"Fe": 0.043, "Pd1": 0.003, "Pd2": 0.029, "Pd3": 0.004}}}, "ground_state": {"method": "r²SCAN", "program": "dft", "energy_above_hull_meV_per_atom": 14, "magnetic_order": "ferromagnetic", "kind_of_order_is_decided_in_this_method": false}, "notes_on_the_results": {"notes": ["Spin–orbit coupling is added to the collinear state by second variation. In r²SCAN the spin moments within atomic spheres are Fe 3.46, Pd2 0.26 μB.", "The easy axis is c. Spins at right angles to it, along a, cost 0.060 meV per magnetic atom more, so K = 0.071 MJ/m³, to within about 0.018 from the k-points and how they are summed.", "In meV per magnetic atom, the energy along a less that along c is made of +0.170 from spin–orbit coupling in second variation with smearing, +0.023 from removing the smearing and −0.133 from the dipolar fields between the atoms (without a sample's shape). Half the change in each element's spin–orbit energy is Fe +0.254, Pd −0.084, Cu −0.009. That splits what two elements cause together equally between them, and would add up to the first part if second order were exact.", "Orbital moments are means over a site's atoms, projected on orthogonalised (Löwdin) atomic orbitals, in second variation, and positive where parallel to the atom's spin.", "The dipolar part is summed over the spin density of the run without spin–orbit coupling. It leaves out each atom's field on itself, taking an atom to be all the points that lie nearest to it. With touching spheres as the atoms, it would be −0.132 meV per magnetic atom, in place of −0.133.", "In its projected form, r²SCAN sees the spin density only along the direction that is being tested, so a tilt of the spins away from that direction has no exchange field.", "The finest k-mesh has 2,304 points. The directions' energies are summed on it by tetrahedra, which have no smearing but converge more slowly with the k-mesh. The density, the spin and orbital moments and the elements' shares have a Gaussian smearing of 0.1 eV. The PAW data and the cutoff, of 561 eV, are the defaults of the DFT code.", "The remaining notes are on the crystal's structure and ground state.", "The magnetic order is undecided, since the lowest states are too close to rank with confidence."]}, "run_times": {"this_property": ["r²SCAN single point (10 atoms, 288 k-points, spin-polarised): 54 s on 4 vCPUs (Intel Xeon).", "NumPy and SciPy, dipolar sum over the spin density: 9 s on 4 vCPUs (Intel Xeon).", "r²SCAN single point with force-theorem magnetic anisotropy, continued from the converged state (10 atoms, 288 k-points, 2,304-point k-mesh for the non-self-consistent bands, spin-polarised): 8.2 min on 4 vCPUs (Intel Xeon).", "Together these used 37 vCPU-minutes."]}}